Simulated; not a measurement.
{"formula": "CeNiCl6", "space_group": "P-31m", "property": "Bader charges", "method": {"name": "r²SCAN+U+rVV10 (U = 2.4 eV on Ni), with Bader's analysis of the density", "program": "our DFT code", "known_error": "In our tests on over 100 crystals, our DFT code's and VASP's mean charges of an element differed by 0.01 e in the median, and by about 0.3 e at most, in perchlorates, where our DFT code's match a calculation with all the electrons."}, "notes": ["A Bader charge is not an oxidation state: in a salt it's usually smaller, and in an alloy it also counts how the atoms share the space.", "Our own script averages the atoms' charges, and gives any maximum of the density on a bond between two like atoms of a non-metal or metalloid to those atoms.", "The remaining notes are on the crystal's structure and ground state.", "In our tests on five chlorides and bromides, the gap in r²SCAN with a U was up to 1.5 eV too narrow.", "r²SCAN+U+rVV10 can choose the wrong magnetic order, or give one to a crystal that really has none."], "caution": "The crystal's structure or ground state is in some doubt; see the notes after the results.", "values": {"mean_charges_e": {"Ce": 2.19, "Ni": 1.14, "Cl": -0.56}, "mean_basin_volumes_Å3": {"Ce": 17.9, "Ni": 10.1, "Cl": 30.7}}, "structure": {"cell": {"a": 6.222, "c": 6.393}, "sites": [["Ce", "1a", 0, 0, 0], ["Ni", "1b", 0, 0, 0.5], ["Cl", "6k", 0.3139, 0, 0.2755]], "relaxed_in": "r²SCAN+U+rVV10 (U = 2.4 eV on Ni)", "starting_structure": "a calculated one from the Alexandria database"}, "ground_state": {"method": "r²SCAN+U+rVV10", "program": "our DFT code", "energy_above_hull_meV_per_atom": 94, "magnetic_order": "antiferromagnetic"}, "notes_on_the_results": {"notes": ["The remaining notes are on the crystal's structure and ground state.", "The crystal's relaxation moved far from the starting structure.", "The crystal's relaxation began in space group C2/m with 8 atoms in the primitive cell, and ended within 0.03 Å of the higher symmetry of space group P-31m."]}, "run_times": {"this_property": ["Our DFT code, r²SCAN+U+rVV10 single point with Bader charges (16 atoms, 96 k-points, spin-polarised): 64 s on 16 vCPUs (Intel Xeon)."]}}